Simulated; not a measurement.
{"formula": "K4Np3PuS8", "space_group": "R-3m", "property": "Mössbauer parameters", "of": {"nucleus": "237Np"}, "method": {"name": "r²SCAN+rVV10", "program": "dft", "known_error": "In our tests its isomer shifts missed 6 measured ones by 6 mm/s on average, of a range of 92."}, "notes": ["The parameters are for atoms at rest. They are calculated with harder PAW data than usual. Velocities are for the γ ray of 59.54 keV. The coupling is eQVzz, for the ground level's tabulated quadrupole moment Q of +3886 mb (Stone, IAEA, INDC(NDS)-0833, 2021).", "The isomer shift is against NpAl₂, from the density at the nucleus by a straight line that is fitted to the measured shifts of 6 sites. So few sites, of which only one is in a metal, make the known error itself unsure. The one of Np(VI) was missed by 16 mm/s when it was left out of the fit. We haven't compared this nucleus's calculated couplings with measured ones.", "Spin–orbit coupling is left out, which can move the gradients at and beside Np and Pu. In our tests it moved some heavy elements' by next to nothing, and Bi's in Bi₂Se₃ by over half.", "The gradients are those of the magnetic state, whose order, uneven filling of the orbitals or slight distortion can give a site a gradient or an asymmetry that the structure's symmetry forbids.", "The remaining notes are on the crystal's structure and ground state.", "A partly filled 5f shell has several states in r²SCAN, and a calculation can end in one that is up to 0.1 eV per atom above the lowest, with another gap and another ranking of the magnetic orders.", "The ground state's moments on neptunium and plutonium are the spins alone, without the orbital moments that spin–orbit coupling brings. The real moments on neptunium and plutonium, and their order, may be quite different, or they may vanish.", "r²SCAN puts the filled 5f levels of neptunium and plutonium too high and the empty ones too low, so the real gap may be much wider than r²SCAN's.", "r²SCAN+rVV10 can choose the wrong magnetic order, or give one to a crystal that really has none."], "caution": "The crystal's structure or ground state is in some doubt; see the notes after the results.", "structure": {"cell": {"a": 8.288, "c": 21.755}, "sites": [["K", "3a", 0, 0, 0], ["K", "9e", 0.5, 0, 0], ["Np", "9d", 0.5, 0, 0.5], ["Pu", "3b", 0, 0, 0.5], ["S", "6c", 0, 0, 0.2363], ["S", "18h", 0.1667, 0.8333, 0.0976]], "relaxed_in": "r²SCAN+rVV10", "starting_structure": "a calculated one from the Alexandria database"}, "values": {"sites": {"Np": {"isomer_shift_mm_per_s": 22, "quadrupole_coupling_mm_per_s": null}}}, "ground_state": {"method": "r²SCAN+rVV10", "program": "dft", "energy_above_hull_meV_per_atom": 0, "magnetic_order": "ferromagnetic", "kind_of_order_is_decided_in_this_method": false}, "notes_on_the_results": {"notes": ["At Np the calculation gives a quadrupole coupling eQVzz of +23.77 to +28.78 mm/s, from Vzz = +12.1 to +14.7 and η = 0.05 to 0.16, with Vzz in 10²¹ V/m².", "No quadrupole coupling is given as a value, since the f shell may be partly filled, and this calculation can't be relied on for which of its orbitals are filled.", "No hyperfine field is given, since at Np it usually comes mostly from the 5f electrons' orbital moment, which needs spin–orbit coupling.", "The remaining notes are on the crystal's structure and ground state.", "The magnetic order is undecided, since an order that lay near or below parallel spins in rougher runs has no final run on this structure."]}, "run_times": {"this_property": ["r²SCAN+rVV10 single point with electric field gradients, with its SCF unconverged, 2 runs (16 atoms, 8×8×8 k-mesh, spin-polarised, 800 eV cutoff): 21 to 48 min each on 32 vCPUs (Intel Xeon).", "r²SCAN+rVV10 single point with electric field gradients (16 atoms, 8×8×8 k-mesh, spin-polarised, 800 eV cutoff): 68 min on 32 vCPUs (Intel Xeon).", "Together these used 73 vCPU-hours."]}}